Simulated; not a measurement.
{"formula": "In3SnO6", "space_group": "R-3", "property": "band gap", "method": {"name": "HSE06, without phonons or spin–orbit coupling, but for the values that name the coupling", "program": "dft", "known_error": "In our tests HSE06 closed several narrow gaps, of up to 0.3 eV, and an optical one of 0.75 eV. A zero can also be false where the real crystal has a lower symmetry."}, "notes": ["The calculation keeps the crystal's symmetry, so it could miss a gap that needs orbitals or charges to order, or atoms to pair."], "structure": {"cell": {"a": 9.21, "c": 11.027}, "sites": [["In", "18f", 0.0396, 0.2645, 0.2116], ["Sn", "3a", 0, 0, 0], ["Sn", "3b", 0, 0, 0.5], ["O", "18f", 0.0256, 0.1854, 0.8778], ["O", "18f", 0.0274, 0.2102, 0.404]], "relaxed_in": "r²SCAN", "starting_structure": "a calculated one from the Alexandria database"}, "values": {"band_gap_eV": 0.0, "band_gap_with_spin_orbit_eV": 0.0}, "ground_state": {"method": "r²SCAN", "program": "dft", "energy_above_hull_meV_per_atom": 107, "band_gap_eV": 0.0, "band_gap_with_spin_orbit_eV": 0.0, "magnetic_order": "none"}, "notes_on_the_results": {"notes": ["When HSE06 is made self-consistent with spin–orbit coupling, there is still no gap."]}, "run_times": {"this_property": ["HSE06 single point with band energies (20 atoms, 54 k-points, bands at 4 k-points): 2.0 min on 16 vCPUs (AMD EPYC).", "r²SCAN+SOC single point with band energies (20 atoms, 108 k-points, with a search for the band edges over many further k-points): 38 s on 16 vCPUs (AMD EPYC).", "HSE06+SOC single point with band energies (20 atoms, 54 k-points, bands at 3 k-points): 9.4 min on 32 vCPUs (AMD EPYC).", "Together these used 5.7 vCPU-hours."]}}